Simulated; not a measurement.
{"formula": "AgTaO3", "space_group": "R-3c", "property": "lattice thermal conductivity", "of": {"temperature_K": 600}, "method": {"name": "the phonons' Boltzmann equation with three-phonon, four-phonon and isotope scattering, and wave-like tunnelling between branches, on forces from r²SCAN", "program": "The DFT code, phono3py 4.13 and FourPhonon 1.3, with our own scripts for the force constants", "known_error": "In our tests near 300 K, some in PBEsol, crystals that were too anharmonic for this method or had imaginary modes came out at 0.3 to 4 times the measured value."}, "notes": ["Wavevectors q are in the reciprocal axes of the conventional cell.", "The values leave out spin–orbit coupling.", "The remaining notes are on the crystal's structure and ground state.", "r²SCAN puts Cu's and Ag's filled d levels too high, so such a compound's gap is typically 0.8 to 1.5 eV too narrow, and can close."], "caution": "Some of these results are doubtful; see the notes after them.", "structure": {"cell": {"a": 5.522, "c": 13.763}, "sites": [["Ag", "6a", 0, 0, 0.25], ["Ta", "6b", 0, 0, 0], ["O", "18e", 0.442, 0, 0.25]], "relaxed_in": "r²SCAN", "starting_structure": "a calculated one from the Materials Project"}, "values": {"conductivity_W_per_m_K": null}, "ground_state": {"method": "r²SCAN", "program": "dft", "energy_above_hull_meV_per_atom": 0, "magnetic_order": "none"}, "notes_on_the_results": {"notes": ["The conductivity isn't settled, since at 600 K the calculated widths of its phonons are on average 9.8% of their frequencies, and we trust this perturbation theory only up to 8%. The fitted force constants give no imaginary phonon.", "The solution itself came to 2.85 W/(m K), as a mean over directions. That and the figures below may be far off, and count as no values. In our tests, crystals that were too anharmonic mostly came out at 0.4 to 0.9 times their measured conductivities, but CuI at 4 times. The force constants were fitted to the forces in 96 randomly displaced supercells, with Born charges found by perturbation theory with r²SCAN.", "By direction, the solution came to 2.84 W/(m K) in the plane of a and b, and 2.89 along c.", "The heat capacity is 3.23 MJ/(m³ K). In displacements as large as classical thermal motion's, the cubic forces are 21% of the harmonic ones. The strongest bonds set that figure, which says little of a loosely held atom. Over all the modes, most of which carry little heat, the phonons' widths are on average 9.8% of their frequencies. Four-phonon collisions make 29% of the scattering of those that carry the heat.", "Half of the heat is carried by phonons below 115 cm⁻¹, and nine tenths below 346, in a spectrum that reaches 921 and whose widest gap runs from 434 to 487. Half is carried by free paths of over 1.8 nm, in modes that hold 7.7% of the heat capacity. Half is carried by phonons that are faster than 3.1 km/s, and half by those that live longer than 0.56 ps. These medians follow whichever modes still carry the heat, so more scattering can raise them.", "By frequency, in steps of 100 cm⁻¹ from zero, the shares of the heat are 40, 34, 11, 9, 1 and 3%, with 2% above 600. By branch, counted from the lowest at each wavevector, the first 6 carry 11, 9, 10, 2, 1 and 1%, and the other 24 together 66%.", "These are the 8 modes with the largest shares of the heat on this mesh of 729 wavevectors, each with its number of equivalent wavevectors, its frequency, speed and lifetime, and their joint share: branch 3 at q = (1/9, 0, 0), ×6, 45 cm⁻¹, 5.5 km/s, 4.4 ps, 3.4%; branch 3 at q = (0, 0, 1/3), ×2, 44 cm⁻¹, 5.0 km/s, 10 ps, 2.6%; branch 3 at q = (1/9, 0, 1/3), ×6, 57 cm⁻¹, 4.5 km/s, 2.6 ps, 1.2%; branch 2 at q = (1/9, 0, 0), ×6, 25 cm⁻¹, 3.0 km/s, 5.1 ps, 1.2%; branch 2 at q = (1/9, 1/9, 1/3), ×12, 42 cm⁻¹, 2.5 km/s, 3.1 ps, 0.8%; branch 1 at q = (0, 1/9, 1/3), ×6, 27 cm⁻¹, 2.2 km/s, 6.3 ps, 0.7%; branch 8 at q = (1/9, 2/9, 1), ×12, 115 cm⁻¹, 6.1 km/s, 0.55 ps, 0.7%; branch 2 at q = (0, 1/9, 1/3), ×6, 27 cm⁻¹, 2.3 km/s, 5.5 ps, 0.7%. The modes nearest Γ also stand for the longer waves that the mesh misses, so their shares, and those of the lowest frequencies, depend on the mesh. The four-phonon rates are sampled at random, so the lifetime and share of a mode that is scattered mostly that way can be far off.", "It would be 34% higher without four-phonon scattering, the same with one isotope of each element, and 3% lower by relaxation times, which treat every collision as resisting the flow. Tunnelling between modes gives 34% of it, or 0.96 W/(m K), which is left out of the shares of the heat above. Our own correction for the longest sound waves, which phono3py's mesh samples poorly, gives 4% of the conductivity. In grains of 100 nm, whose walls scatter every phonon, it is 2.77 W/(m K), or 97% as much. Of the heat in those grains, tunnelling aside, half is carried below 118 cm⁻¹ and nine tenths below 350, and the lowest three branches carry 28%. Tunnelling isn't calculated again for the mean values without four-phonon scattering, with one isotope of each element and in grains, but is held at 0.96 W/(m K).", "By the fitted force constants, the lowest optical mode at Γ is 66 cm⁻¹, moving the atoms mostly along c, with 44% of its kinetic energy on Ta, 34% on O and 22% on Ag; and the lowest mode of the waves that double the cell, at q = (0, 1/2, 1), is 33 cm⁻¹, with 97% of its kinetic energy on Ta. Under 40 cm⁻¹ the fit can be off by tens of cm⁻¹, and can hide a weak instability.", "At 600 K its phonons are strongly damped. Heat then also shifts their frequencies, which is left out, and can change the value by a third or more.", "Its harmonic spectrum, by frozen waves, leaves it unsettled whether any mode is imaginary. The lowest came out at 12i cm⁻¹ at Γ."]}, "run_times": {"this_property": ["Drawing of randomly displaced supercells: 1 s on 4 vCPUs (Intel Xeon).", "r²SCAN single point, 98 runs: from 15 s (30 atoms, 12 k-points) to 52 s (50 atoms, 9 k-points) on 4 vCPUs (AMD EPYC), summing to 44 min.", "r²SCAN single point, 2 runs (50 atoms, 12 k-points): 12 to 13 s each on 16 vCPUs (AMD EPYC).", "r²SCAN DFPT permittivity and Born charges with their ground state (10 atoms, 5×5×5 k-mesh, further k-points of its own for the field's response): 16 s on 16 vCPUs (AMD EPYC).", "phono3py and FourPhonon, phonon Boltzmann transport with three-phonon scattering and randomly sampled four-phonon processes, after a fit of force constants to given forces (10 atoms, 729 three-phonon q-points): 1.7 min on 16 vCPUs (AMD EPYC).", "Together these used 3.6 vCPU-hours."]}}